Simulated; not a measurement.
{"formula": "NiPtAl2", "space_group": "P4/mmm", "property": "optical response and colour of a metal", "method": {"name": "r²SCAN", "program": "dft", "known_error": "In our tests on 21 metals, its reflectance near 633 nm missed the measured one by 4 percentage points in the median, but by 19 to 28 in copper, TiN and AuAl₂, and in an earlier test by 38 in VN."}, "notes": ["The spectrum is that of independent particles, without local fields or spin–orbit coupling. The free electrons' damping isn't calculated, but taken as 0.1 eV. The transitions between bands are smeared by 0.1 eV, and their lifetimes, which would smooth peaks and dips, are left out.", "A reflectance is a flat surface's at normal incidence, and the colour is that of its mirror reflection in daylight. They and ε are means over polarisations. The film is free-standing and has that mean ε, and the sunlight is AM1.5G. The sphere is far smaller than the wavelength, and a value for a range is a mean over photon energy. The dip is the lowest clear local minimum from 390 to 750 nm, and its place is only rough.", "The lowest plasmon is taken as the first energy at which ε₁ rises through zero with an ε₂ under 2, or under 5 if that zero is sharp. The strongest peak of energy loss can lie far higher. Over 8 eV ε₁ often grazes zero, so the plasmon can be many eV wide, and another zero could have counted. Its energy hasn't been tested against measurement."], "caution": "The crystal's structure or ground state is in some doubt; see the notes after the results.", "values": {"unscreened_plasma_energy_of_free_electrons_eV": 7.1, "least_unscreened_plasma_energy_over_polarisations_eV": 6.79, "polarisation_of_plasmon_and_onset": "none, as they are those of the mean ε", "lowest_plasmon_eV": 20.23, "interband_onset_eV": null, "reflectance_percent": {"450 nm": 45, "550 nm": 43, "633 nm": 41, "650 nm": 44}, "permittivity_at_633_nm": {"ε1": -0.71, "ε2": 8.3}, "dip_in_reflectance": {"wavelength_nm": 600, "reflectance_percent": 39}, "interband_ε2": {"0.5 eV": 25, "0.75 eV": 24, "1 eV": 13, "1.25 eV": 6.1, "1.5 eV": 6.2, "2 eV": 8.0, "3 eV": 12, "5 eV": 7.0}, "plasmonic_quality_−ε1/ε2_at_633_nm": 0.09, "colour_CIELAB": {"L*": 71, "a*": -3, "b*": -3, "C*": 5}, "sunlight_absorbed_by_an_opaque_piece_percent": 36, "daylight_through_a_10_nm_film_percent": 37, "width_of_hyperbolic_range_eV": 0.0, "absorption_of_a_small_sphere_in_water_um2_per_um3": {"400 to 700 nm": 21, "700 to 1350 nm": 7.2}, "mean_interband_ε2_from_800_to_2500_nm": 14}, "structure": {"cell": {"a": 2.968, "c": 5.935}, "sites": [["Ni", "1a", 0, 0, 0], ["Pt", "1b", 0, 0, 0.5], ["Al", "2h", 0.5, 0.5, 0.2302]], "relaxed_in": "r²SCAN", "starting_structure": "a calculated one from the Materials Project"}, "ground_state": {"method": "r²SCAN", "program": "dft", "energy_above_hull_meV_per_atom": 64, "magnetic_order": "none"}, "notes_on_the_results": {"notes": ["The free electrons' plasma energy is 7.10 eV (7.2 across c and 6.8 along c). The mean ε₁ first rises through zero at 2.00 eV, but with an ε₂ of 8.6 that is too damped to count as a plasmon. The lowest zero that is sharp, or has little loss, is the plasmon at 20.23 eV.", "Up to 8 eV, the mean ε₂ of the transitions between bands has local peaks of 13 at 2.4 eV and 9.0 at 6.1 eV. It is already over 1 at 0.3 eV, the lowest energy that is looked at, so no onset is given. A clear window, in which it stays under 1 just above the plasmon, is looked for only where the plasmon lies under 5 eV.", "At 633 nm, depending on the polarisation, it reflects 42% across c and 39% along c, a contrast of 3 points.", "Between 0.5 and 5 eV, a small sphere of it in water absorbs with its most prominent peak at 1.83 eV, where its cross-section for each volume is 26 μm² per μm³ and ε is −3.6 + 7.1i for the polarisation that absorbs most. By 5 eV that cross-section has risen further, to 47. The sphere's plasmon needs ε₁ near −3.5 and a small ε₂.", "From 3.35 eV to 4.05 eV, ε₁ is negative for one polarisation and positive for another, and that is the widest of several such stretches. But to count as hyperbolic it has to be larger in size than ε₂ in both, and no such range is 0.05 eV wide. Within that stretch it comes nearest at 3.68 eV, where ε is 0.90 + 8.2i across c and −0.95 + 8.6i along c.", "The remaining notes are on the crystal's structure and ground state.", "Another structure of this formula, one from Alexandria in space group Fm-3m, lies 25 meV per atom below the crystal."]}, "run_times": {"this_property": ["r²SCAN single point with independent-particle optics (4 atoms, 1,152 k-points, 50 bands, k·p interpolation between the k-points): 65 s on 4 vCPUs (Intel Xeon)."]}}